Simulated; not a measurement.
{"formula": "Hf6PtAs2", "space_group": "P-62m", "property": "electric field gradients and quadrupole couplings", "method": {"name": "r²SCAN", "program": "dft", "known_error": "In our tests on 74 crystals, 83 quadrupole couplings of various elements lay typically 10% from the measured ones, and within 25% four times in five, though small ones can be far off."}, "notes": ["The gradients are for atoms at rest. Vzz is the tensor's principal value of largest size. A coupling is the size of eQVzz/h, for the isotope's tabulated quadrupole moment Q (Stone, IAEA, INDC(NDS)-0833, 2021). A site's number counts its element's sites in the structure's order.", "Spin–orbit coupling is left out, which can move the gradients at and beside Hf and Pt. In our tests it moved some heavy elements' by next to nothing, and Bi's in Bi₂Se₃ by over half."], "caution": "Some of these results are doubtful; see the notes after them.", "structure": {"cell": {"a": 7.495, "c": 3.598}, "sites": [["Hf", "3f", 0.4101, 0, 0], ["Hf", "3g", 0.7408, 0, 0.5], ["Pt", "1a", 0, 0, 0], ["As", "2d", "1/3", "2/3", 0.5]], "relaxed_in": "r²SCAN", "starting_structure": "a calculated one from the Alexandria database"}, "values": {"sites": {"Hf1": {"Vzz_1e21_V_per_m2": -19.4, "asymmetry": 0.66, "isotope": "177Hf", "quadrupole_coupling_size_MHz": 1583, "highest_NQR_line_MHz": 324}, "Hf2": {"Vzz_1e21_V_per_m2": -13.7, "asymmetry": 0.84, "isotope": "177Hf", "quadrupole_coupling_size_MHz": 1112, "highest_NQR_line_MHz": 220}, "Pt": {"Vzz_1e21_V_per_m2": null}, "As": {"Vzz_1e21_V_per_m2": -1.55, "asymmetry": 0.0, "Vzz_axis": "along c", "isotope": "75As", "quadrupole_coupling_size_MHz": 11.7, "highest_NQR_line_MHz": 5.83}}}, "ground_state": {"method": "r²SCAN", "program": "dft", "energy_above_hull_meV_per_atom": 40, "magnetic_order": "none"}, "notes_on_the_results": {"notes": ["In 10²¹ V/m², Vzz comes out as +32.1 (asymmetry 0.00) at Pt. That isn't given as a value, since it's what is left of large parts that cancel, on which our codes have disagreed.", "By Löwdin's projections, As's p orbital along the axis of Vzz holds 1.27 electrons, and the two across it 1.26 each on average. These counts move charge from anions to cations, so they compare only between sites with like neighbours, and to about 0.03 electron. In our tests an imbalance of under 0.2 electron followed the gradient poorly.", "At Hf1 and Hf2, a coarser mesh of k-points may change the gradient by up to a quarter, or by 0.04 × 10²¹ V/m² where it is small.", "Where the asymmetry is near 1, Vzz's sign and axis say little."]}, "run_times": {"this_property": ["r²SCAN single point with electric field gradients (9 atoms, 2,783 k-points): 38 s on 16 vCPUs (AMD EPYC).", "r²SCAN single point with electric field gradients (9 atoms, 1,458 k-points): 66 s on 4 vCPUs (AMD EPYC).", "r²SCAN single point (9 atoms, 686 k-points): 2.0 min on 4 vCPUs (Intel Xeon).", "Together these used 22 vCPU-minutes."]}}